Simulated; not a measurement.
{"formula": "BiCo4O8", "space_group": "C2/m", "property": "magnetic ground state among collinear orders", "method": {"name": "r²SCAN+U (U = 2.3 eV on Co)", "program": "dft", "known_error": "On oxides and halides with a U in our tests, it told rightly whether a magnet has a net moment or is an antiferromagnet in 158 of 184, missed measured ordered moments by 0.3 μB on average, and gave an order to 10 of 11 that really have none. Its competing phases and elements may have used one too. Put on one zero, their energies agreed within 0.13 meV per atom in nine of ten, but about one magnetic run in fifty ended in another state."}, "notes": ["The moments are spins alone, and a site's is that within a sphere whose radius is about 0.4 of its atom's shortest bond.", "A label such as Co1 counts that element's sites, in the structure's order.", "The values with spin–orbit coupling rest on a further run, with no atom moved and the spins started along c. All the others leave it out.", "In our tests on oxides, the gap in r²SCAN with a U missed measured ones by 0.5 eV on average, and was about as often too wide as too narrow.", "With a U, an order of the d orbitals can distort a crystal far more than it really does."], "caution": "Some of these results are doubtful; see the notes after them.", "values": {"magnetic_order": "ferromagnetic", "kind_of_order_is_decided_in_this_method": true, "net_moment_μB_per_formula_unit": 1.0, "magnetisation_T": 0.077, "site_moments_μB": {"Co1": 0.93, "O1": 0.03}, "with_spin_orbit": {"sizes_of_spin_moments_μB": {"Co": {"from": 0.01, "to": 0.93}}, "net_spin_moment_μB_per_formula_unit": 1.0}, "without_it_on_the_same_k_points": {"sizes_of_spin_moments_μB": {"Co": {"from": 0.0, "to": 0.93}}, "net_spin_moment_μB_per_formula_unit": 1.0}, "list_of_orders": [{"order": "parallel spins", "energy_meV_per_magnetic_atom": 0}, {"order": "spins opposed in none of the Co1–Co1 pairs at 5.62 Å, all at 6.38 Å and all at 6.44 Å", "energy_meV_per_magnetic_atom": 3.4}, {"order": "spins opposed in 1/4 of the Co1–Co1 pairs at 5.62 Å, 1/4 at 6.38 Å and none at 6.44 Å", "energy_meV_per_magnetic_atom": 6.2}, {"order": "spins opposed in half of the Co1–Co1 pairs at 5.62 Å, half at 6.38 Å and all at 6.44 Å", "energy_meV_per_magnetic_atom": 8.6}, {"order": "spins opposed in all of the Co1–Co1 pairs at 5.62 Å, all at 6.38 Å and none at 6.44 Å", "energy_meV_per_magnetic_atom": 13.8}]}, "structure": {"cell": {"a": 9.718, "b": 5.641, "c": 6.44, "beta": 121.09}, "sites": [["Bi", "2a", 0, 0, 0], ["Co", "2c", 0, 0, 0.5], ["Co", "2d", 0, 0.5, 0.5], ["Co", "4f", 0.25, 0.25, 0.5], ["O", "4i", 0.2219, 0, 0.6711], ["O", "4i", 0.2695, 0, 0.3181], ["O", "8j", 0.0209, 0.2459, 0.3185]], "relaxed_in": "r²SCAN+U (U = 2.3 eV on Co)", "starting_structure": "a calculated one from the Alexandria database"}, "ground_state": {"method": "r²SCAN+U", "program": "dft", "energy_above_hull_meV_per_atom": 110}, "notes_on_the_results": {"notes": ["By their coarse meshes of k-points, the list's energies can be several meV off.", "The crystal's relaxation began in space group R-3m with 13 atoms in the primitive cell, and didn't keep that symmetry.", "This is the lowest state found from 13 collinear starts. The list's distances and energies, per magnetic atom, are from rougher runs with fewer k-points, on the structure relaxed from parallel spins. With the full k-points, and relaxed only where that promised a gain, the best other state lies 3.4 meV per magnetic atom higher. The list leaves out further states, from +8.7 up. The atoms that count as magnetic here are 1/4 of the Co.", "The electrons with a U may settle in several states, and this is the lowest that a search found in this cell. The orbitals with a U have less symmetry than the starting structure, and the atoms were free to follow. A run that starts from free atoms' orbitals, with high parallel spins, ends instead in a metal with moments of 2.9 μB. That lies 316 meV per atom above the lowest state that a search of the orbitals finds, with both on a starting guess that a learned potential had relaxed and DFT hadn't."]}}